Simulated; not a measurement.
{"formula": "MgBeSe2", "space_group": "I-42d", "property": "point defect", "of": {"defect": "interstitial Be"}, "method": {"name": "r²SCAN supercell at one k-point, searched from several starting structures in PBEsol, corrected for its size, and set against HSE06's band edges", "program": "VASP 6.6.1, with our DFT code for the band edges and the permittivity, and pydefect 0.10.1 for the correction"}, "notes": ["Charges from +2 to −4 were calculated, in a supercell of 48 atoms whose images lie 10.4 Å apart. There, at one mean-value k-point, away from Γ, VASP relaxed 16 defect structures with PBEsol, and then, with r²SCAN, the best at each charge that the defect held. A relaxation stops, often at its first step in the second functional, once it is predicted to gain under 4 meV more in the first or 8 meV in the second, and that gain is counted. One that runs out of steps may have up to 50 meV left. The size correction (after Kumagai and Oba) uses a static permittivity of 7.5 to 7.7 by axis.", "The remaining notes are on the crystal's structure and ground state.", "The gap in r²SCAN is typically 20 to 30% too narrow, by our tests."], "caution": "Some of these results are doubtful; see the notes after them.", "values": {"host_band_gap_eV": 3.65, "stable_charges": [2, 0], "transition_levels": [{"charges": "+2/0", "above_valence_band_eV": 2.5, "below_conduction_band_eV": 1.14}], "formation_energy_with_fermi_level_at_valence_band_top_eV": {"+2": -1.63, "+1": 1.05, "0": 3.38, "-1": 7.3, "-2": 11.27}, "formation_energy_with_fermi_level_in_mid_gap_eV": 2.02, "growth_for_these_energies": {"favours_the_defect": "most", "chemical_potentials_from_elements_at_0_K_eV": {"Be": 0.0}, "in_equilibrium_with": ["the phases into which the crystal would decompose, in its place", "elemental Be"]}, "opposite_growth": {"chemical_potentials_from_elements_at_0_K_eV": {"Be": -1.84}, "in_equilibrium_with": ["the phases into which the crystal would decompose, in its place", "solid BeSe from the Materials Project", "solid MgSe from the Materials Project", "solid MgSe₂ from the Materials Project"], "adds_to_formation_energy_eV": 1.84}, "capture_of_a_carrier": {"charge_before": 0, "captures": "hole", "zero_phonon_line_eV": 2.33, "relaxation_energy_eV": 1.16, "mean_phonon_energy_meV": 40, "huang_rhys_factor": 28.8, "classical_barrier_to_nonradiative_capture_eV": 0.3, "emission_peak_if_radiative_eV": 1.17, "emission_width_at_300_K_eV": 0.63}}, "structure": {"cell": {"a": 5.644, "c": 10.715}, "sites": [["Mg", "4a", 0, 0, 0], ["Be", "4b", 0, 0, 0.5], ["Se", "8d", 0.2962, 0.25, 0.125]], "relaxed_in": "r²SCAN", "starting_structure": "a calculated one from the Alexandria database"}, "ground_state": {"method": "r²SCAN", "program": "our DFT code", "energy_above_hull_meV_per_atom": 44, "magnetic_order": "none"}, "notes_on_the_results": {"notes": ["Aligned by the mean electrostatic potential, HSE06's valence-band top lies 0.34 eV below r²SCAN's, and its conduction-band bottom 0.06 eV above r²SCAN's, whose gap is 3.26 eV with the supercell's settings. Unless it is said below, a deep level stays put while those edges move, so its depth changes by that edge's shift.", "The level (+2/0) takes more than one electron at once (negative U), and there the charge +1 lies 0.18 eV higher. No negative state was found to be stable in the gap (though the crossing (0/−1) lies only 0.27 eV inside the conduction band).", "At a charge of +2, it has 4 Se at 2.26 to 2.31 Å. At a charge of 0, it has 2 Be at 2.06 to 2.09 Å, 3 Se at 2.25 to 2.32 Å and 2 Mg at 2.56 to 2.63 Å, and one Be atom has moved 1.1 Å towards it.", "At a charge of −2 it or the atoms near it can rearrange, but the best such structure that was found misses being stable by 0.59 eV where it comes nearest: it has 1 Be at 2.08 Å, 2 Se at 2.12 to 2.37 Å and 3 Mg at 2.61 to 2.73 Å, and one Be atom has moved 1.1 Å away from it.", "These energies put the crystal 44 meV per atom above its competing phases of other formulas, so it is taken as level with them, which narrows the chemical potentials' range or fixes them.", "At a charge of 0 the defect can capture a hole from the valence-band top, which frees 2.33 eV. The atoms then move, by 4.3 amu^½ Å in mass-weighted distance, and give 1.16 eV to phonons, so the emission peaks at 1.17 eV. Of that relaxation, 0.14 eV is the correction for the cell's size, mostly for the ions' polarisation beyond it. The motion and its forces are only those within the cell. By the forces that set off that motion, the phonons' mean energy is 40 meV, and so the Huang–Rhys factor is 29. That makes the band 0.51 eV wide at half its height in the cold, and 0.63 eV at 300 K. The two states' parabolas cross 0.30 eV up, which is the classical barrier to capture without light. Any error in HSE06's gap passes into these energies. This capture is at the level (+1/0), 2.33 eV above the valence-band top and 1.32 eV below the conduction-band bottom. That isn't among the levels above, since the state at a charge of +1 misses being stable by 0.18 eV where it comes nearest. In that state, with one unpaired electron and 57% of the atoms' spin on one Be, it has 2 Be at 2.13 to 2.69 Å, 3 Se at 2.25 to 2.34 Å and 2 Mg at 2.67 to 2.73 Å. Stiff modes rule the phonons' mean energy, so the Huang–Rhys factor is a lower bound. In our tests in GaN, this method's emission peaks were 0.15 to 0.9 eV too low.", "With the Fermi level at the valence-band top, the formation energy is 15.74 eV at a charge of −3 and 20.92 eV at −4. By these runs those charges are never stable, and in a larger cell the defect may not keep them.", "With the Fermi level less than 0.81 eV above the valence-band top its energy is below zero, so it would form until it had pushed the Fermi level back.", "Each charge's spin was chosen at a k-point that splits degenerate levels, and in PBEsol unless another came close there, so a higher one may be the true one. Only its likeliest places were calculated, so a lower one may have been missed. Only the nearest neighbours are listed, so longer bonds may be left out. HSE06 often makes so wide a gap too narrow, by a few tenths of an eV or, in the widest, by over 2 eV, so levels may lie further from one edge or both than is given, and one just inside the true gap may be missed. The edges' error also passes into the formation energies of charged states, and of those with a shallow or localised carrier."], "on_the_method": {"known_error": "This sort of defect wasn't checked systematically, but donors' levels deeper than 0.1 eV were 0.4 eV from measured ones on average, and anion vacancies' 0.6 eV; formation energies were 0.5 eV off for Schottky and Frenkel pairs, nearly all in halides, and a like calculation of neutral oxygen vacancies was 0.8 eV off."}}, "run_times": {"this_property": ["Our DFT code, r²SCAN single point (8 atoms, 75 k-points): 3 s on 4 vCPUs (Intel Xeon 6975P-C).", "Our DFT code, HSE06 single point with band energies (8 atoms, 32 k-points, bands at 1 k-point): 23 s on 16 vCPUs (AMD EPYC).", "Our DFT code, r²SCAN single point with band energies (8 atoms, 5×5×5 k-mesh, bands at 4 k-points): 10 s on 4 vCPUs (AMD EPYC).", "Our DFT code, r²SCAN DFPT Γ-point phonons, permittivity and Born charges with their ground state (8 atoms, 75 k-points, further k-points of its own for the field's response): 20 s on 16 vCPUs (AMD EPYC).", "pydefect, finite-size charge corrections, 23 runs: 2 to 3 s each on 4 vCPUs (AMD EPYC), summing to 66 s.", "Its runs, timed or not, include those on the perfect crystal, and any on an element, but not those behind its hull of competing phases."]}}